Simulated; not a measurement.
{"formula": "Rb2SrGeBr6", "space_group": "P2_1/c", "property": "electric field gradients and quadrupole couplings", "method": {"name": "r²SCAN+rVV10", "program": "dft", "known_error": "In our tests on 74 crystals, 83 quadrupole couplings of various elements lay typically 10% from the measured ones, and within 25% four times in five, though small ones can be far off."}, "notes": ["The gradients are for atoms at rest. Vzz is the tensor's principal value of largest size. A coupling is the size of eQVzz/h, for the isotope's tabulated quadrupole moment Q (Stone, IAEA, INDC(NDS)-0833, 2021). A site's number counts its element's sites in the structure's order.", "The remaining notes are on the crystal's structure and ground state.", "The gap of a halide in r²SCAN+rVV10 is typically 25 to 35% too narrow, by our tests."], "structure": {"cell": {"a": 7.633, "b": 8.142, "c": 13.486, "beta": 123.92}, "sites": [["Rb", "4e", 0.2809, 0.0801, 0.7521], ["Sr", "2a", 0, 0, 0], ["Ge", "2d", 0.5, 0, 0.5], ["Br", "4e", 0.1655, 0.0169, 0.2602], ["Br", "4e", 0.2431, 0.6851, 0.0461], ["Br", "4e", 0.3691, 0.2043, 0.0474]], "relaxed_in": "r²SCAN+rVV10", "starting_structure": "a calculated one from the Alexandria database"}, "values": {"sites": {"Rb": {"Vzz_1e21_V_per_m2": -1.48, "asymmetry": 0.13, "isotope": "87Rb", "quadrupole_coupling_size_MHz": 4.78, "highest_NQR_line_MHz": 2.39}, "Sr": {"Vzz_1e21_V_per_m2": 0.77, "asymmetry": 0.42, "isotope": "87Sr", "quadrupole_coupling_size_MHz": 5.65, "highest_NQR_line_MHz": 0.929}, "Ge": {"Vzz_1e21_V_per_m2": 0.66, "asymmetry": 0.17, "isotope": "73Ge", "quadrupole_coupling_size_MHz": 3.11, "highest_NQR_line_MHz": 0.517}, "Br1": {"Vzz_1e21_V_per_m2": 16.6, "asymmetry": 0.2, "Vzz_axis": "towards a neighbouring Ge", "isotope": "79Br", "quadrupole_coupling_size_MHz": 124, "highest_NQR_line_MHz": 62.4}, "Br2": {"Vzz_1e21_V_per_m2": 16.0, "asymmetry": 0.03, "Vzz_axis": "towards a neighbouring Ge", "isotope": "79Br", "quadrupole_coupling_size_MHz": 119, "highest_NQR_line_MHz": 59.7}, "Br3": {"Vzz_1e21_V_per_m2": 16.5, "asymmetry": 0.1, "Vzz_axis": "towards a neighbouring Ge", "isotope": "79Br", "quadrupole_coupling_size_MHz": 123, "highest_NQR_line_MHz": 61.6}}}, "ground_state": {"method": "r²SCAN+rVV10", "program": "dft", "energy_above_hull_meV_per_atom": 44, "magnetic_order": "none"}, "notes_on_the_results": {"notes": ["By Löwdin's projections, Br1's p orbital along the axis of Vzz holds 1.70 electrons, and the two across it 1.90 each on average; Br2's p orbital along the axis of Vzz holds 1.70 electrons, and the two across it 1.90 each on average; Br3's p orbital along the axis of Vzz holds 1.71 electrons, and the two across it 1.90 each on average. These counts move charge from anions to cations, so they compare only between sites with like neighbours, and to about 0.03 electron. In our tests an imbalance of under 0.2 electron followed the gradient poorly."]}, "run_times": {"this_property": ["r²SCAN+rVV10 single point with electric field gradients (20 atoms, 60 k-points): 25 s on 16 vCPUs (Intel Xeon).", "r²SCAN+rVV10 single point (20 atoms, 60 k-points): 39 s on 16 vCPUs (Intel Xeon).", "Together these used 17 vCPU-minutes."]}}